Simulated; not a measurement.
{"formula": "K3Ce2PrS6", "space_group": "C2/m", "property": "refractive index and optical absorption", "method": {"name": "r²SCAN+rVV10 by independent particles, moved to HSE06's gap, without excitons, local fields, phonons or spin–orbit coupling", "program": "our DFT code", "known_error": "We have no test on magnets or with 4f electrons held in the core, and in our tests on 54 other crystals with direct gaps over 1.2 eV, it missed the refractive index measured below the gap by 3% on average."}, "notes": ["Spin–orbit coupling, which is left out, splits a partly filled f shell, and may change the gap and this spectrum markedly.", "The onsets share the error of HSE06's gap. We have no test on such magnets, and in our tests on 44 magnetic insulators of 3d metals HSE06 missed the measured gap by 0.7 eV on average.", "Coordinates of k are in the reciprocal axes of the conventional cell.", "The remaining notes are on the crystal's structure and ground state.", "Pr is calculated as trivalent, with its 4f electrons held in the core, so their moment and levels are left out. Its PAW file is pslibrary's, regenerated with an added f projector that was set by agreement with VASP.", "r²SCAN leaves the 4f electron of trivalent Ce at the Fermi level, which can make an insulator a metal. A partly filled 4f shell has several states in r²SCAN, and a calculation can end in one that is up to 0.1 eV per atom above the lowest.", "Beside the open 4f shell of trivalent Ce, Eu or Yb, the gap in r²SCAN+rVV10 usually opens at the 4f levels, and was 4 to 8 times too narrow in our tests on five oxides.", "r²SCAN+rVV10 can choose the wrong magnetic order, or give one to a crystal that really has none."], "caution": "Some of these results are doubtful; see the notes after them.", "structure": {"cell": {"a": 7.3, "b": 12.643, "c": 7.663, "beta": 108.51}, "sites": [["K", "2a", 0, 0, 0], ["K", "4g", 0, 0.3334, 0], ["Ce", "4h", 0, 0.1667, 0.5], ["Pr", "2d", 0, 0.5, 0.5], ["S", "4i", 0.2362, 0, 0.711], ["S", "8j", 0.2374, 0.3329, 0.711]], "relaxed_in": "r²SCAN+rVV10", "starting_structure": "a calculated one from the Alexandria database"}, "values": {"refractive_index_at_long_wavelengths": 2.01, "electronic_permittivity": 4.05, "refractive_index_at_589_nm": 2.07, "refractive_index_at_589_nm_by_polarisation": {"perpendicular to the ab plane": 1.99, "along b": 2.11, "along a": 2.11}, "birefringence_at_long_wavelengths": 0.105, "birefringence_at_589_nm": 0.124, "abbe_number": 22, "onset_of_direct_absorption_at_1_per_μm_eV": 2.96, "onset_above_band_gap_eV": 0.07, "onset_of_direct_absorption_at_10_per_μm_eV": 5.36, "direct_absorption_at_589_nm_per_μm": 0, "efficiency_of_an_ideal_solar_cell_0.5_μm_thick_by_direct_absorption_percent": 4.3}, "ground_state": {"method": "r²SCAN+rVV10", "program": "our DFT code", "energy_above_hull_meV_per_atom": 0, "magnetic_order_without_the_4f_moments_of_Pr": "ferromagnetic", "kind_of_order_is_decided_in_this_method": false}, "notes_on_the_results": {"notes": ["Every transition is moved up by 2.16 eV, which makes the least direct gap 2.92 eV, as in HSE06. The band gap in HSE06 is 2.90 eV, and without phonons nothing is absorbed between the two.", "The transition across r²SCAN+rVV10's least direct gap, at the zone-boundary point k = (0, 1, 0), is weak: its Kane energy 2|p|²/m is 0.03 eV, as a mean over polarisations. The first transition at that point whose mean Kane energy is 1 eV or more lies 2.38 eV higher.", "Some polarisation reaches 1 per μm at 2.95 eV, and at 3.06 eV all of them do, a spread of 0.11 eV. The first polarisation lies along a and the last perpendicular to the ab plane, 87° apart.", "Up to 10 eV, the mean ε₂, smoothed by 0.1 eV, has peaks of 0.37 at 3.2 eV, 5.3 at 6.3 eV and 7.9 at 8.9 eV.", "Sunlight (AM1.5G) offers 2.5 mA/cm² above the band gap of 2.90 eV, of which a film 500 nm thick on a mirror, with no reflection at its front, absorbs 1.8. With only the radiative loss of a perfect absorber with that gap, a film's efficiency would be 4.3%. That is as uncertain as the absorption near the edge.", "The shift exceeds the gap that it corrects, so the strength of the absorption near the edge is uncertain. Where that absorption is strong, the index is uncertain too, even at long wavelengths. In a magnet one shift for all transitions is crude, and those within an ion's own shell, which colour many such crystals, are missing. The 4f electrons of Pr are held in the core, so every transition from or to them is missing, and the real crystal can absorb light below these onsets. r²SCAN+rVV10 misplaces the f levels of Ce, so the transitions from or to them are unreliable.", "The remaining notes are on the crystal's structure and ground state.", "The magnetic order is undecided, since the lowest states are too close to rank with confidence.", "The gap depends on the order: in r²SCAN+rVV10 and on the same k-points, another state, with opposed spins and no net moment, has a gap that is 0.10 eV wider."]}, "run_times": {"this_property": ["Our DFT code, HSE06 single point with band energies (12 atoms, 3×3×3 k-mesh, bands at 5 k-points, spin-polarised): 9.5 min on 16 vCPUs (Intel Xeon).", "Our DFT code, r²SCAN+rVV10 single point with independent-particle optics, 2 runs (12 atoms, 5×5×5 k-mesh, spin-polarised): 28 s (1 k-point for the optics, 48 empty bands) and 5.1 min (89 empty bands, k·p interpolation between the k-points) on 16 vCPUs (AMD EPYC).", "Together these used 4.0 vCPU-hours."]}}